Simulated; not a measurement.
{"formula": "LiNp4O12", "space_group": "P-1", "property": "band gap", "method": {"name": "HSE06, without phonons or spin–orbit coupling", "program": "dft", "known_error": "We have no test on such magnets, and in our tests on four magnetic dioxides of actinides HSE06 missed the measured gap by 0.3 eV on average."}, "notes": ["The least direct gap is taken within one spin.", "HSE06 with spin–orbit coupling isn't set up here for magnets.", "Spin–orbit coupling, which is left out, splits a partly filled f shell, and may change this gap markedly.", "Coordinates of k are in the reciprocal axes of the conventional cell.", "The remaining notes are on the crystal's structure and ground state.", "A partly filled 5f shell has several states in r²SCAN, and a calculation can end in one that is up to 0.1 eV per atom above the lowest, with another gap and another ranking of the magnetic orders. An order of the 5f electrons can distort a crystal far more here than it really does: in our tests it strained a cubic one by 3.5%.", "The ground state's moments on neptunium are the spins alone, without the orbital moments that spin–orbit coupling brings. The real moments on neptunium, and their order, may be quite different, or they may vanish.", "r²SCAN puts the filled 5f levels of neptunium too high and the empty ones too low, so the real gap may be much wider than r²SCAN's, as it was by 1.5 to 2 eV in our tests of three dioxides.", "r²SCAN can choose the wrong magnetic order, or give one to a crystal that really has none."], "caution": "The crystal's structure or ground state is in some doubt; see the notes after the results.", "structure": {"cell": {"a": 6.789, "b": 7.01, "c": 7.064, "alpha": 109.94, "beta": 109.44, "gamma": 107.98}, "sites": [["Li", "1a", 0, 0, 0], ["Np", "1b", 0, 0, 0.5], ["Np", "1c", 0, 0.5, 0], ["Np", "1d", 0.5, 0, 0], ["Np", "1h", 0.5, 0.5, 0.5], ["O", "2i", 0.0905, 0.8142, 0.3211], ["O", "2i", 0.1795, 0.3805, 0.1912], ["O", "2i", 0.2012, 0.9948, 0.8305], ["O", "2i", 0.2775, 0.6819, 0.0115], ["O", "2i", 0.3204, 0.3205, 0.584], ["O", "2i", 0.4807, 0.8018, 0.7124]], "relaxed_in": "r²SCAN", "starting_structure": "a calculated one from the Alexandria database"}, "values": {"band_gap_eV": 2.75, "gap_type": "between opposite spins", "valence_top_at": "zone-boundary point k = (0.5, 0.5, −0.5)", "conduction_bottom_at": "Γ", "least_direct_gap_eV": 2.94, "least_direct_gap_at": "zone-boundary point k = (0.5, 0.5, −0.5)", "band_gap_with_spin_orbit_eV": null}, "ground_state": {"method": "r²SCAN", "program": "dft", "energy_above_hull_meV_per_atom": 29, "band_gap_eV": 0.82, "band_gap_with_spin_orbit_eV": 0.4, "magnetic_order": "ferrimagnetic"}, "notes_on_the_results": {"notes": ["The valence top is in the majority spin, and the conduction bottom in the other.", "The remaining notes are on the crystal's structure and ground state.", "The crystal's relaxation began in space group Immm with 17 atoms in the primitive cell, and didn't keep that symmetry.", "Against the structure on which the magnetic orders were first compared, the lowest one's relaxation strains the crystal by up to 2.4% and shifts atoms by up to 0.23 Å."]}, "run_times": {"this_property": ["HSE06 single point with band energies, 2 runs (17 atoms, 3×3×3 k-mesh, bands at 9 k-points, spin-polarised): 8.3 to 9.7 min each on 16 vCPUs (Intel Xeon).", "PBEsol+U single point, with its SCF unconverged (17 atoms, 12 k-points, spin-polarised): 84 s on 4 vCPUs (Intel Xeon).", "PBEsol+U single point, 2 runs (17 atoms, 12 k-points, spin-polarised): 38 to 70 s each on 4 vCPUs (Intel Xeon).", "PBEsol+U search for the lowest filling of the orbitals (17 atoms, 12 k-points, spin-polarised, light settings): 5.1 min on 4 vCPUs (Intel Xeon).", "Together these used 5.4 vCPU-hours."]}}